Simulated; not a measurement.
{"material": "amorphous SiO₂/largely crystalline HfO₂ with an oxide layer of 50% La and 50% Lu, at 3.6×10¹⁴ cations/cm²", "family": "thinner and thicker dipole layers between amorphous silica and largely crystalline hafnia", "design": {"dopant": "Lu", "codopant": "La", "share": 50, "cations": 4}, "added_cations_1e14_per_cm2": {"La": 1.81, "Lu": 1.81}, "method": "Learned potentials made this structure. NEP89 quenched the two films, and PET-MAD relaxed them, and then, with every mass set to 25 u, melted the middle of the stack at 5000 K, held it at 3200 K for 4.5 ps, cooled it to 1400 K in 9 ps and then to 100 K, and relaxed it. r²SCAN at 500 eV (PAW, Γ point, dipole correction) then relaxed it for up to 12 steps, towards 0.12 eV/Å. Atoms tagged 0 stayed where the potentials put them, and those tagged 2 moved as one body. The undoped stacks' and crystalline oxides' values were calculated beforehand in the DFT code, with the same PAW files. A threshold shift is the vacuum step of a blank, which is the same stack with a layer of HfO₂, less this stack's. The blank's layer has as many cations as this one. What HSE06 adds to the blank is taken from a blank with eight. No cell was tested for whether bonds still join the silica to the hafnia.", "check_against_measurements": "At this dose the method failed its check. With La, Al and Y, mean shifts from the blank were 0.165 V off, where predicting no shift gives 0.166, though the three came out in the measured order. From the stack with no layer, which wasn't the check's zero, they were 0.05 V off. The measured values were interpolated or scaled from other doses, and the other elements and quantities are unchecked at this one. Measured with La alone, in other stacks: −55 mV for each 10¹⁴/cm² (Suarez-Segovia et al., IEEE Electron Device Letters), and −0.35 V from a cap of unknown dose (Sato et al., VLSI Symposium 2008). No measured shift was compared for Lu.", "limits": "There is no silicon channel, gate metal or fixed charge, and the layer was put at the interface by hand. The potentials have no explicit long-range electrostatics. PET-MAD's energies favour large dipoles more than r²SCAN's do, so it probably exaggerates differences between layers. The slab's free faces can set its gap. The melt's height is fixed by an assumed volume for each oxide, which the added thickness mostly repeats.", "note": "This is one small glass. Its step scatters from glass to glass by 0.6 to 1.2 V, depending on the layer, so only the mean of many is a prediction. A state's shares are as the DFT code divides it among the atoms, and another division would give other shares.", "zero_of_the_shifts": "The blank only adds HfO₂ to HfO₂, which should shift nothing, yet its vacuum step lies 0.21 ± 0.05 V from that of the stack with no layer, for an unknown cause. So the zero of these shifts is unsure by about that much, and those from the blank were mostly more negative than the measured ones.", "threshold_shift_of_all_cells_V": {"mean": -0.319, "standard_error": 0.07, "cells": 128, "mean_from_the_stack_with_no_layer": -0.106}, "r2SCAN": {"vacuum_step_hafnia_less_silica_eV": -1.228, "slab_gap_eV": 4.571, "highest_filled_state_shares": {"O": 0.95, "Si": 0.0, "Hf": 0.04, "La": 0.0, "Lu": 0.0}, "lowest_empty_state_shares": {"O": 0.4, "Si": 0.0, "Hf": 0.6, "La": 0.0, "Lu": 0.0}, "threshold_shift_V": -0.0, "largest_force_left_eV_per_angstrom": 0.09, "dopants": {"La": {"effective_coordination_number": 5.31, "oxygen_bond_angstrom": 2.392, "share_of_its_oxygens_on_Si": 0.45, "share_of_its_oxygens_on_Hf": 0.55}, "Lu": {"effective_coordination_number": 4.38, "oxygen_bond_angstrom": 2.154, "share_of_its_oxygens_on_Si": 0.38, "share_of_its_oxygens_on_Hf": 0.75}}, "Si_O_Si_bridges": 44, "oxygens_on_one_Si": 8, "O_O_bonds": 0}, "structure_from_the_learned_potentials": {"cell_angstrom": [10.5, 10.5, 28.0], "elements": "O Si Si O O O Si O O O O Si O Si Si O Si Si O O O Si Si O O O O O O O O O Si O O O Si Si O O O Si O O O O Si O Si O Si O O O O Si O O Si Si O O Si Si O O Si O Si O O O Hf O O Hf O O Hf O O O Hf Hf Hf O O Hf O O Hf O O Hf O O O Hf O O O O O O Hf Hf O O O O O O O O O O O Hf Hf O O O O O O Hf Hf O O Hf O O Hf Hf Hf O O O O Hf O Hf Hf Hf La O Lu O O O La Lu O O", "tags": "1101111001111010111110111011011110010100000000110000011001111100100100001221221122211221221112221111111221112112122212211121221222112222211112211111111111", "positions_angstrom": [[1.549, 2.556, 9.559], [1.597, 7.906, 9.33], [0.545, 3.571, 8.84], [0.464, 2.844, 11.98], [10.487, 4.618, 9.934], [8.346, 3.414, 12.093], [4.692, 2.31, 11.578], [4.433, 6.752, 5.253], [5.133, 9.379, 5.749], [9.41, 9.706, 10.696], [4.845, 5.5, 9.482], [9.972, 6.049, 10.534], [9.254, 0.934, 12.611], [8.955, 9.348, 6.89], [4.785, 9.902, 12.16], [5.259, 4.156, 5.309], [8.896, 10.467, 15.769], [9.54, 9.844, 12.33], [0.667, 9.415, 12.568], [5.076, 1.79, 10.072], [9.882, 6.015, 12.1], [8.358, 6.497, 8.143], [1.949, 9.749, 11.64], [5.69, 3.391, 12.175], [3.202, 2.978, 11.604], [4.256, 7.725, 7.69], [8.615, 6.428, 9.723], [10.295, 0.14, 15.043], [6.817, 6.023, 8.067], [4.817, 0.987, 12.539], [8.701, 8.852, 13.215], [5.675, 9.094, 13.22], [5.712, 0.396, 9.501], [9.848, 2.943, 7.866], [9.446, 10.3, 8.104], [3.247, 9.404, 12.567], [4.066, 5.213, 5.687], [1.773, 2.371, 11.15], [5.896, 3.523, 7.719], [5.955, 1.586, 5.794], [10.474, 4.151, 5.576], [6.244, 3.152, 6.173], [1.408, 8.662, 7.927], [2.59, 8.597, 5.686], [10.284, 9.016, 5.964], [8.441, 7.936, 7.463], [6.984, 4.29, 11.734], [9.389, 1.746, 10.163], [6.064, 0.06, 6.407], [7.864, 3.404, 5.987], [1.165, 8.214, 6.394], [2.559, 4.74, 5.239], [1.379, 4.453, 7.743], [7.308, 0.339, 9.62], [1.94, 0.804, 11.38], [1.242, 4.994, 6.191], [0.971, 6.608, 6.222], [2.545, 6.611, 9.293], [9.438, 2.284, 11.726], [8.918, 0.28, 9.584], [5.118, 9.764, 10.564], [6.964, 4.238, 10.086], [9.262, 3.897, 6.651], [3.867, 6.323, 8.48], [2.229, 9.027, 10.268], [5.434, 0.229, 7.907], [4.122, 8.143, 6.092], [0.316, 7.34, 10.039], [6.134, 4.733, 8.781], [9.126, 5.378, 7.293], [7.634, 10.082, 6.25], [3.843, 5.244, 7.286], [3.789, 2.071, 17.201], [5.556, 7.638, 20.944], [5.555, 10.361, 20.75], [0.328, 2.294, 17.537], [9.055, 7.637, 20.942], [7.307, 5.152, 22.705], [0.484, 7.382, 17.231], [7.303, 3.722, 18.879], [9.058, 10.361, 20.751], [0.305, 2.711, 22.755], [9.055, 3.859, 22.332], [9.082, 4.926, 18.602], [7.295, 2.309, 17.476], [3.804, 5.152, 22.705], [9.054, 2.387, 20.942], [3.869, 7.453, 17.21], [3.805, 7.96, 22.757], [7.305, 2.71, 22.761], [9.021, 10.048, 18.706], [0.334, 3.716, 18.922], [2.15, 8.714, 17.049], [9.057, 9.108, 22.334], [0.306, 7.96, 22.757], [0.306, 10.402, 22.708], [7.516, 0.586, 15.229], [2.142, 4.796, 18.625], [3.816, 6.193, 19.071], [9.119, 6.354, 17.057], [7.367, 6.231, 19.017], [7.377, 1.011, 19.106], [0.263, 0.986, 19.138], [0.304, 5.152, 22.705], [2.056, 3.858, 22.332], [7.277, 7.441, 17.255], [0.447, 7.726, 15.277], [5.709, 0.875, 17.225], [7.305, 10.401, 22.708], [3.82, 0.846, 15.49], [3.828, 3.651, 18.782], [9.057, 5.112, 20.748], [9.078, 3.436, 17.066], [2.056, 10.36, 20.75], [5.556, 5.112, 20.749], [5.556, 2.387, 20.945], [5.574, 3.336, 16.992], [5.556, 3.858, 22.332], [7.305, 6.523, 21.232], [3.86, 8.915, 18.785], [9.108, 0.944, 17.16], [0.307, 6.211, 19.054], [2.056, 2.386, 20.943], [7.136, 7.181, 15.202], [3.806, 2.711, 22.758], [3.805, 1.272, 21.233], [5.509, 4.797, 18.609], [7.306, 7.96, 22.759], [2.055, 5.112, 20.749], [2.056, 9.108, 22.333], [0.212, 8.938, 18.616], [3.751, 0.958, 18.967], [0.305, 6.522, 21.231], [5.556, 9.108, 22.334], [0.304, 1.272, 21.232], [2.055, 7.638, 20.941], [3.805, 10.402, 22.709], [2.132, 6.163, 17.121], [5.56, 6.203, 17.159], [2.061, 10.044, 18.645], [1.811, 0.815, 17.122], [7.305, 1.272, 21.234], [3.805, 6.523, 21.231], [5.579, 10.014, 18.685], [1.874, 9.733, 14.986], [4.03, 7.702, 15.179], [5.63, 7.043, 13.878], [2.05, 3.311, 17.034], [5.644, 8.802, 16.96], [8.707, 9.069, 16.656], [9.201, 6.801, 14.078], [5.583, 10.217, 15.292], [7.345, 8.902, 18.85], [6.815, 5.658, 12.579]]}, "structure_after_r2SCAN": {"cell_angstrom": [10.5, 10.5, 28.0], "elements": "O Si Si O O O Si O O O O Si O Si Si O Si Si O O O Si Si O O O O O O O O O Si O O O Si Si O O O Si O O O O Si O Si O Si O O O O Si O O Si Si O O Si Si O O Si O Si O O O Hf O O Hf O O Hf O O O Hf Hf Hf O O Hf O O Hf O O Hf O O O Hf O O O O O O Hf Hf O O O O O O O O O O O Hf Hf O O O O O O Hf Hf O O Hf O O Hf Hf Hf O O O O Hf O Hf Hf Hf La O Lu O O O La Lu O O", "tags": "1101111001111010111110111011011110010100000000110000011001111100100100001221221122211221221112221111111221112112122212211121221222112222211112211111111111", "positions_angstrom": [[1.605, 2.606, 9.568], [1.62, 7.901, 9.321], [0.545, 3.571, 8.84], [0.568, 2.798, 12.001], [10.476, 4.616, 9.914], [8.436, 3.274, 12.036], [4.756, 2.232, 11.588], [4.433, 6.752, 5.253], [5.133, 9.379, 5.749], [9.336, 9.619, 10.722], [4.854, 5.506, 9.486], [9.995, 6.052, 10.507], [9.415, 0.847, 12.645], [8.955, 9.348, 6.89], [4.898, 9.814, 12.127], [5.259, 4.156, 5.309], [9.217, 10.044, 15.715], [9.65, 9.753, 12.337], [0.775, 9.326, 12.466], [5.068, 1.752, 10.058], [9.966, 5.945, 12.07], [8.358, 6.497, 8.143], [2.063, 9.724, 11.589], [5.801, 3.281, 12.168], [3.288, 2.944, 11.652], [4.256, 7.725, 7.69], [8.63, 6.447, 9.722], [10.627, -0.212, 15.03], [6.817, 6.023, 8.067], [4.916, 0.89, 12.51], [8.864, 8.789, 13.311], [5.793, 8.919, 13.12], [5.75, 0.385, 9.488], [9.848, 2.943, 7.866], [9.446, 10.3, 8.104], [3.355, 9.318, 12.51], [4.066, 5.213, 5.687], [1.868, 2.352, 11.143], [5.896, 3.523, 7.719], [5.955, 1.586, 5.794], [10.474, 4.151, 5.576], [6.244, 3.152, 6.173], [1.408, 8.662, 7.927], [2.59, 8.597, 5.686], [10.284, 9.016, 5.964], [8.441, 7.936, 7.463], [7.091, 4.148, 11.674], [9.55, 1.642, 10.177], [6.064, 0.06, 6.407], [7.864, 3.404, 5.987], [1.165, 8.214, 6.394], [2.559, 4.74, 5.239], [1.379, 4.453, 7.743], [7.348, 0.427, 9.603], [2.063, 0.777, 11.327], [1.242, 4.994, 6.191], [0.971, 6.608, 6.222], [2.535, 6.582, 9.28], [9.572, 2.179, 11.734], [8.946, 0.232, 9.602], [5.221, 9.705, 10.527], [7.001, 4.178, 10.038], [9.262, 3.897, 6.651], [3.867, 6.323, 8.48], [2.33, 9.016, 10.207], [5.434, 0.229, 7.907], [4.122, 8.143, 6.092], [0.343, 7.356, 10.056], [6.134, 4.733, 8.781], [9.126, 5.378, 7.293], [7.634, 10.082, 6.25], [3.843, 5.244, 7.286], [4.113, 1.528, 17.153], [5.892, 7.04, 20.874], [5.89, 9.763, 20.681], [0.662, 1.745, 17.47], [9.391, 7.04, 20.873], [7.643, 4.554, 22.635], [0.822, 6.832, 17.157], [7.633, 3.16, 18.784], [9.394, 9.763, 20.681], [0.64, 2.113, 22.685], [9.391, 3.261, 22.262], [9.394, 4.371, 18.504], [7.614, 1.741, 17.374], [4.14, 4.554, 22.636], [9.389, 1.789, 20.873], [4.18, 6.949, 17.18], [4.14, 7.362, 22.688], [7.641, 2.112, 22.691], [9.334, 9.487, 18.644], [0.658, 3.153, 18.855], [2.461, 8.17, 17.024], [9.392, 8.51, 22.264], [0.642, 7.362, 22.687], [0.642, 9.804, 22.638], [7.825, 0.277, 15.316], [2.468, 4.236, 18.538], [4.149, 5.629, 18.991], [9.402, 5.863, 16.952], [7.678, 5.661, 18.934], [7.692, 0.436, 19.033], [0.626, 0.41, 19.073], [0.64, 4.554, 22.636], [2.392, 3.26, 22.262], [7.56, 6.93, 17.185], [0.77, 7.28, 15.22], [5.992, 0.352, 17.204], [7.641, 9.803, 22.638], [4.171, 0.323, 15.42], [4.16, 3.09, 18.708], [9.393, 4.514, 20.678], [9.416, 2.898, 16.995], [2.392, 9.763, 20.681], [5.892, 4.514, 20.679], [5.892, 1.789, 20.875], [5.899, 2.799, 16.91], [5.892, 3.26, 22.262], [7.641, 5.925, 21.162], [4.168, 8.351, 18.766], [9.458, 0.417, 17.166], [0.635, 5.638, 18.953], [2.392, 1.788, 20.873], [7.277, 6.959, 15.095], [4.141, 2.113, 22.688], [4.141, 0.674, 21.164], [5.847, 4.244, 18.512], [7.642, 7.362, 22.689], [2.39, 4.514, 20.679], [2.391, 8.51, 22.263], [0.504, 8.369, 18.529], [4.073, 0.389, 18.924], [0.64, 5.924, 21.161], [5.892, 8.51, 22.264], [0.64, 0.674, 21.162], [2.391, 7.04, 20.871], [4.141, 9.804, 22.639], [2.472, 5.62, 17.031], [5.877, 5.678, 17.06], [2.368, 9.499, 18.593], [2.176, 0.28, 17.065], [7.64, 0.674, 21.164], [4.141, 5.925, 21.161], [5.888, 9.473, 18.645], [2.214, 9.268, 14.957], [4.274, 7.41, 15.133], [5.782, 6.806, 13.738], [2.375, 2.778, 16.965], [5.925, 8.28, 16.96], [8.971, 8.604, 16.518], [9.389, 6.65, 14.066], [5.939, 9.707, 15.288], [7.676, 8.328, 18.776], [6.987, 5.518, 12.502]]}, "run_times": ["melt and quench of 2 cells with the learned potential PET-MAD, 64 runs (154 atoms): 2,233 to 4,545 s each on 4 vCPUs (AMD EPYC, Intel Xeon).", "r²SCAN relaxation, 128 runs (154 atoms): 103 to 852 s each on 16 vCPUs (AMD EPYC, Intel Xeon).", "HSE06 single point, 4 runs (154 atoms): 422 to 694 s each on 16 vCPUs (AMD EPYC)."]}